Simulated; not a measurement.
{"material": "YSb on AlN(10-10)", "family": "contacts to nitride semiconductors", "design": {"semiconductor": "AlN", "face": "(10-10)", "contact": "YSb"}, "name": "YSb on AlN(10-10)", "semiconductor": "AlN", "semiconductor_face": "(10-10)", "contact": "YSb", "contact_structure": "rock salt", "contact_space_group": "Fm-3m", "spin": "none, so any magnetic order is left out", "terminating_element": null, "segregated_element": null, "method": "Periodic cells of alternating semiconductor and contact, each with two interfaces and its own orientation of the contact, which takes the strain. The learned potential PET-MAD chose each cell's endings and arrangement. Our DFT code then relaxed all but the semiconductor's middle in r²SCAN (PAW, 480 eV). A barrier joins r²SCAN's Fermi level to the bulk's HSE06 band edges through the electrostatic potential in that middle, with spin–orbit coupling in the valence edge. It and the interface energy are means of the cell's two interfaces. The interface energy is against the bulk semiconductor and the strained contact, whose strain energy is the learned potential's, at the chemical potentials given, which are in the middle of any range that is left free, and against the pure element for any added atoms. That with no reservoir has each cell at the potentials that favour it least, of those that the two crystals allow. A relaxation has settled once its forces are under 0.12 eV/Å and the next step promises under 0.03 eV, or once they are under 0.35 eV/Å and two steps have gained under 0.03 eV.", "check_against_measurements": {"summary": "This method failed its comparison with measurements on such contacts. Against published electron barriers of 13 contacts on GaN and AlN, it was 1.16 eV off (root mean square), though studies of n-type and p-type layers differ by more than that among themselves. Within one study, the difference between two contacts was 1.00 eV off, which is worse than the 0.42 eV of predicting none. AlGaN₂, BN, most compounds and interface energies are unchecked. That comparison came before the search was made to favour stoichiometric faces, and a rerun of most of its cases was still worse than predicting none. The calculated gaps of GaN and AlN are 3.15 and 5.61 eV, against a measured 3.43 (Liu et al., MRS Proceedings) and 6.02 (Physical Review B 82, 075208, 2010). So these values are this method's, and aren't known to be a real contact's.", "properties": {}}, "notes": ["with one cell, the barrier is that of the arrangement found, and another search could give a different one", "every interface is clean and at 0 K; the search lets the outer 3 to 4 Å of each crystal mix, which for a reactive metal can take up most or all of the contact, as that may be only 11 Å thick", "the search is short and can miss the lowest arrangement, and the barriers have no image lowering or band bending", "the k-mesh is shifted to leave out the zone's centre, so states at a band's very edge aren't sampled; a negative barrier means that the Fermi level lies in the band, and its size is rough", "VASP supplied the band edges' small steps from the k-mesh to the true extrema, and the spin–orbit shift", "in choosing the cells, any more or less N than a stoichiometric face has was priced at whichever end of the semiconductor's range of chemical potentials favours it least"], "electron_barrier_eV": 2.44, "hole_barrier_eV": 3.17, "hse06_band_gap_eV": 5.61, "interface_energy_J_per_m2": 1.99, "interface_energy_with_no_reservoir_J_per_m2": 1.99, "values_are": "means over the cells", "cells_without_a_result": 0, "barrier_standard_error_eV": 0.27, "barrier_standard_error_is": "from the 0.27 eV by which such a contact's cells usually scatter", "chemical_potentials_against_the_elements_eV": {"Al": -1.63, "N": -1.63, "Y": -1.42, "Sb": -1.42}, "cells": [{"contact_face": "(100)", "contact_strains_percent": [6.8, 0.1], "area_angstrom2": 61.8, "formula": "Al71N71Sb14Y14", "electron_barrier_eV": 2.44, "hole_barrier_eV": 3.17, "interface_energy_J_per_m2": 1.99, "rough_electron_barriers_at_the_semiconductors_upper_and_lower_faces_from_the_field_in_its_middle_eV": [2.35, 2.53], "k_mesh": [4, 4, 1], "largest_force_eV_per_angstrom": 0.077, "relaxation_settled": true, "thickest_mixed_layer_angstrom": 0.0, "contact_atoms": 28, "contact_atoms_over_3.6_angstrom_from_the_semiconductors": 18, "structure_from_the_learned_potential": {"lattice_angstrom": [[-6.212, 0.0, 0.0], [-3.106, -9.947, 0.0], [-3.113, -1.534, 39.418]], "species": ["Sb", "Sb", "Y", "Y", "N", "N", "Al", "Al", "N", "N", "Al", "Al", "Al", "N", "N", "Al", "N", "Al", "N", "Al", "N", "Al", "N", "Al", "N", "Al", "Al", "N", "N", "N", "N", "N", "Al", "Al", "Al", "Al", "Al", "N", "Al", "N", "Al", "N", "Al", "N", "Al", "N", "Al", "N", "Al", "N", "Al", "N", "Al", "N", "Al", "N", "Al", "N", "Al", "N", "Al", "N", "Al", "N", "Al", "N", "Al", "N", "Al", "N", "Al", "N", "Al", "N", "Al", "N", "Al", "N", "Al", "N", "Al", "N", "Al", "N", "Al", "N", "Al", "N", "Al", "N", "Al", "N", "Al", "N", "Al", "N", "Al", "N", "Al", "N", "Al", "N", "Al", "N", "Al", "N", "Al", "N", "Al", "N", "Al", "N", "Al", "N", "Al", "N", "Al", "N", "Al", "Al", "Al", "N", "N", "N", "Al", "Al", "N", "N", "N", "N", "Al", "Al", "N", "N", "Al", "Al", "Al", "Al", "N", "N", "Al", "N", "Al", "Al", "N", "N", "Y", "Sb", "Y", "Y", "Sb", "Sb", "Y", "Y", "Y", "Sb", "Sb", "Sb", "Y", "Y", "Y", "Sb", "Sb", "Sb", "Y", "Y", "Y", "Sb", "Sb", "Sb"], "cartesian_positions_angstrom": [[-4.657, -9.778, -13.619], [-4.657, -3.974, -13.455], [-4.66, -6.928, -13.13], [-1.561, -2.629, -12.949], [-6.129, -6.832, -11.311], [-3.192, -6.833, -11.31], [-0.077, -0.086, -11.224], [-3.032, -0.086, -11.225], [-6.302, -1.944, -11.158], [-3.019, -1.942, -11.156], [-3.185, -4.97, -11.14], [-6.137, -4.97, -11.14], [-7.766, -7.441, -10.52], [-7.767, -9.365, -10.498], [-1.555, -4.379, -10.407], [-4.661, -2.467, -10.382], [-4.661, -9.343, -10.263], [-4.66, -7.457, -10.255], [-4.66, -4.358, -10.207], [-1.554, -2.463, -10.14], [-7.766, -6.888, -8.634], [-4.66, 0.018, -8.575], [-4.66, -1.876, -8.548], [-7.766, -4.999, -8.522], [-4.66, -6.859, -8.499], [-1.554, 0.013, -8.47], [-4.66, -4.967, -8.45], [-1.554, -1.881, -8.414], [-6.233, -9.343, -7.641], [-3.087, -9.343, -7.641], [-6.232, -4.377, -7.623], [-3.089, -4.377, -7.623], [-6.232, -7.451, -7.638], [-3.087, -7.451, -7.638], [-3.131, -2.469, -7.595], [-6.189, -2.47, -7.595], [-3.099, -4.964, -5.816], [-3.099, -6.861, -5.847], [-6.218, -4.964, -5.816], [-6.219, -6.861, -5.847], [-3.098, -9.93, -5.826], [-6.205, -1.882, -5.821], [-6.22, -9.93, -5.826], [-3.113, -1.882, -5.821], [-4.659, -7.446, -4.931], [-4.659, -9.345, -4.931], [-7.765, -7.446, -4.931], [-7.765, -9.345, -4.931], [-1.553, -2.472, -4.931], [-1.553, -4.371, -4.931], [-4.659, -2.472, -4.931], [-4.659, -4.371, -4.931], [-1.553, -4.959, -3.138], [-7.765, -6.858, -3.138], [-4.659, -4.959, -3.138], [-4.659, -6.858, -3.138], [-7.765, -9.932, -3.138], [-4.659, -1.885, -3.138], [-4.659, -9.932, -3.138], [-1.553, -1.885, -3.138], [-3.106, -7.446, -2.242], [-3.106, -9.345, -2.242], [-6.212, -7.446, -2.242], [-6.212, -9.345, -2.242], [-6.212, -2.472, -2.242], [-6.212, -4.371, -2.242], [-3.106, -2.472, -2.242], [-3.106, -4.371, -2.242], [-6.212, -4.959, -0.448], [-6.212, -6.858, -0.448], [-3.106, -4.959, -0.448], [-3.106, -6.858, -0.448], [-6.212, -9.932, -0.448], [-3.106, -1.885, -0.448], [-3.106, -9.932, -0.448], [-6.212, -1.885, -0.448], [-7.765, -7.446, 0.448], [-7.765, -9.345, 0.448], [-4.659, -7.446, 0.448], [-4.659, -9.345, 0.448], [-4.659, -2.472, 0.448], [-4.659, -4.371, 0.448], [-1.553, -2.472, 0.448], [-1.553, -4.371, 0.448], [-4.659, -4.959, 2.242], [-4.659, -6.858, 2.242], [-1.553, -4.959, 2.242], [-7.765, -6.858, 2.242], [-4.659, -9.932, 2.242], [-1.553, -1.885, 2.242], [-7.765, -9.932, 2.242], [-4.659, -1.885, 2.242], [-6.212, -7.446, 3.138], [-6.212, -9.345, 3.138], [-3.106, -7.446, 3.138], [-3.106, -9.345, 3.138], [-3.106, -2.472, 3.138], [-3.106, -4.371, 3.138], [-6.212, -2.472, 3.138], [-6.212, -4.371, 3.138], [-3.106, -4.959, 4.931], [-3.106, -6.858, 4.931], [-6.212, -4.959, 4.931], [-6.212, -6.858, 4.931], [-3.106, -9.932, 4.931], [-6.212, -1.885, 4.931], [-6.212, -9.932, 4.931], [-3.106, -1.885, 4.931], [-4.659, -7.451, 5.795], [-4.659, -9.35, 5.836], [-7.764, -7.446, 5.807], [-7.765, -9.344, 5.818], [-1.553, -2.469, 5.835], [-1.553, -4.37, 5.855], [-4.659, -2.474, 5.832], [-4.659, -4.369, 5.853], [-4.658, -0.014, 7.58], [-4.658, -6.838, 7.581], [-1.552, -0.004, 7.618], [-4.658, -4.94, 7.634], [-7.764, -4.946, 7.641], [-7.764, -6.842, 7.616], [-4.657, -1.912, 7.65], [-1.552, -1.897, 7.656], [-3.122, -7.467, 8.426], [-6.194, -7.466, 8.427], [-3.083, -9.348, 8.48], [-6.233, -9.348, 8.48], [-3.092, -4.367, 8.598], [-6.225, -4.367, 8.599], [-3.092, -2.453, 8.583], [-6.222, -2.452, 8.583], [-6.126, -6.889, 10.232], [-3.189, -6.891, 10.231], [-3.18, 0.05, 10.277], [-6.133, 0.051, 10.277], [-3.198, -5.029, 10.34], [-6.117, -5.026, 10.342], [-3.146, -1.849, 10.377], [-6.166, -1.848, 10.377], [-7.764, -7.337, 10.96], [-4.657, -9.519, 11.061], [-4.658, -7.673, 11.148], [-4.656, -2.516, 11.175], [-7.763, -9.15, 11.259], [-4.656, -4.391, 11.249], [-1.548, -1.672, 11.999], [-7.761, -5.116, 12.735], [-4.656, -4.832, 13.501], [-7.76, -8.822, 13.602], [-4.67, -1.818, 13.752], [-4.659, -7.877, 13.78], [-4.656, -8.444, 16.692], [-7.768, -4.937, 16.86], [-4.656, -1.817, 16.771], [-4.661, -5.023, 16.756], [-1.551, -1.774, 16.683], [-7.763, -8.333, 16.735], [-7.767, -8.377, 19.822], [-4.661, -4.978, 19.909], [-1.559, -1.746, 19.785], [-7.767, -5.062, 19.862], [-4.664, -1.722, 19.796], [-4.661, -8.307, 19.752], [-4.667, -8.484, 22.689], [-7.77, -5.007, 22.952], [-4.664, -1.723, 22.824], [-4.663, -5.045, 23.09], [-1.557, -1.684, 22.875], [-7.772, -8.348, 22.948]]}, "structure_relaxed_in_r2scan": {"lattice_angstrom": [[-6.212, 0.0, 0.0], [-3.106, -9.947, 0.0], [-3.107, -1.489, 39.46]], "species": ["Sb", "Sb", "Y", "Y", "N", "N", "Al", "Al", "N", "N", "Al", "Al", "Al", "N", "N", "Al", "N", "Al", "N", "Al", "N", "Al", "N", "Al", "N", "Al", "Al", "N", "N", "N", "N", "N", "Al", "Al", "Al", "Al", "Al", "N", "Al", "N", "Al", "N", "Al", "N", "Al", "N", "Al", "N", "Al", "N", "Al", "N", "Al", "N", "Al", "N", "Al", "N", "Al", "N", "Al", "N", "Al", "N", "Al", "N", "Al", "N", "Al", "N", "Al", "N", "Al", "N", "Al", "N", "Al", "N", "Al", "N", "Al", "N", "Al", "N", "Al", "N", "Al", "N", "Al", "N", "Al", "N", "Al", "N", "Al", "N", "Al", "N", "Al", "N", "Al", "N", "Al", "N", "Al", "N", "Al", "N", "Al", "N", "Al", "N", "Al", "N", "Al", "N", "Al", "N", "Al", "Al", "Al", "N", "N", "N", "Al", "Al", "N", "N", "N", "N", "Al", "Al", "N", "N", "Al", "Al", "Al", "Al", "N", "N", "Al", "N", "Al", "Al", "N", "N", "Y", "Sb", "Y", "Y", "Sb", "Sb", "Y", "Y", "Y", "Sb", "Sb", "Sb", "Y", "Y", "Y", "Sb", "Sb", "Sb", "Y", "Y", "Y", "Sb", "Sb", "Sb"], "cartesian_positions_angstrom": [[-4.66, -9.769, -13.577], [-4.659, -3.971, -13.446], [-4.659, -6.922, -13.152], [-1.553, -2.64, -12.988], [-6.132, -6.815, -11.302], [-3.186, -6.815, -11.302], [-0.081, -0.079, -11.234], [-3.026, -0.079, -11.234], [-6.292, -1.928, -11.128], [-3.027, -1.928, -11.128], [-3.191, -4.954, -11.148], [-6.127, -4.954, -11.148], [-7.765, -7.433, -10.531], [-7.765, -9.354, -10.485], [-1.553, -4.367, -10.405], [-4.659, -2.456, -10.373], [-4.659, -9.329, -10.246], [-4.659, -7.452, -10.27], [-4.659, -4.348, -10.191], [-1.553, -2.449, -10.155], [-7.765, -6.879, -8.622], [-4.659, 0.025, -8.592], [-4.659, -1.868, -8.527], [-7.765, -4.988, -8.544], [-4.659, -6.852, -8.494], [-1.553, 0.018, -8.482], [-4.659, -4.963, -8.456], [-1.553, -1.877, -8.409], [-6.233, -9.339, -7.634], [-3.085, -9.339, -7.634], [-6.232, -4.374, -7.616], [-3.086, -4.374, -7.616], [-6.23, -7.448, -7.648], [-3.088, -7.448, -7.648], [-3.128, -2.466, -7.603], [-6.19, -2.466, -7.603], [-3.098, -4.964, -5.826], [-3.099, -6.861, -5.84], [-6.219, -4.964, -5.826], [-6.218, -6.861, -5.84], [-3.098, -9.93, -5.836], [-6.205, -1.882, -5.813], [-6.22, -9.93, -5.836], [-3.112, -1.882, -5.813], [-4.659, -7.446, -4.931], [-4.659, -9.345, -4.931], [-7.765, -7.446, -4.931], [-7.765, -9.345, -4.931], [-1.553, -2.472, -4.931], [-1.553, -4.371, -4.931], [-4.659, -2.472, -4.931], [-4.659, -4.371, -4.931], [-1.553, -4.959, -3.138], [-7.765, -6.858, -3.138], [-4.659, -4.959, -3.138], [-4.659, -6.858, -3.138], [-7.765, -9.932, -3.138], [-4.659, -1.885, -3.138], [-4.659, -9.932, -3.138], [-1.553, -1.885, -3.138], [-3.106, -7.446, -2.242], [-3.106, -9.345, -2.242], [-6.212, -7.446, -2.242], [-6.212, -9.345, -2.242], [-6.212, -2.472, -2.242], [-6.212, -4.371, -2.242], [-3.106, -2.472, -2.242], [-3.106, -4.371, -2.242], [-6.212, -4.959, -0.448], [-6.212, -6.858, -0.448], [-3.106, -4.959, -0.448], [-3.106, -6.858, -0.448], [-6.212, -9.932, -0.448], [-3.106, -1.885, -0.448], [-3.106, -9.932, -0.448], [-6.212, -1.885, -0.448], [-7.765, -7.446, 0.448], [-7.765, -9.345, 0.448], [-4.659, -7.446, 0.448], [-4.659, -9.345, 0.448], [-4.659, -2.472, 0.448], [-4.659, -4.371, 0.448], [-1.553, -2.472, 0.448], [-1.553, -4.371, 0.448], [-4.659, -4.959, 2.242], [-4.659, -6.858, 2.242], [-1.553, -4.959, 2.242], [-7.765, -6.858, 2.242], [-4.659, -9.932, 2.242], [-1.553, -1.885, 2.242], [-7.765, -9.932, 2.242], [-4.659, -1.885, 2.242], [-6.212, -7.446, 3.138], [-6.212, -9.345, 3.138], [-3.106, -7.446, 3.138], [-3.106, -9.345, 3.138], [-3.106, -2.472, 3.138], [-3.106, -4.371, 3.138], [-6.212, -2.472, 3.138], [-6.212, -4.371, 3.138], [-3.106, -4.959, 4.931], [-3.106, -6.858, 4.931], [-6.212, -4.959, 4.931], [-6.212, -6.858, 4.931], [-3.106, -9.932, 4.931], [-6.212, -1.885, 4.931], [-6.212, -9.932, 4.931], [-3.106, -1.885, 4.931], [-4.659, -7.452, 5.808], [-4.659, -9.35, 5.829], [-7.765, -7.446, 5.818], [-7.765, -9.344, 5.808], [-1.553, -2.469, 5.847], [-1.553, -4.37, 5.845], [-4.659, -2.475, 5.842], [-4.659, -4.372, 5.844], [-4.659, -0.015, 7.585], [-4.659, -6.841, 7.578], [-1.553, -0.004, 7.632], [-4.659, -4.941, 7.646], [-7.765, -4.947, 7.649], [-7.765, -6.843, 7.606], [-4.659, -1.912, 7.639], [-1.553, -1.897, 7.651], [-3.119, -7.465, 8.446], [-6.198, -7.465, 8.445], [-3.082, -9.347, 8.467], [-6.236, -9.347, 8.467], [-3.092, -4.368, 8.589], [-6.226, -4.368, 8.589], [-3.096, -2.453, 8.598], [-6.221, -2.453, 8.598], [-6.137, -6.886, 10.229], [-3.18, -6.886, 10.229], [-3.188, 0.053, 10.282], [-6.129, 0.053, 10.282], [-3.203, -5.023, 10.352], [-6.114, -5.023, 10.352], [-3.158, -1.844, 10.366], [-6.16, -1.844, 10.366], [-7.764, -7.324, 11.002], [-4.658, -9.512, 11.023], [-4.659, -7.67, 11.146], [-4.659, -2.511, 11.199], [-7.765, -9.148, 11.248], [-4.658, -4.387, 11.246], [-1.553, -1.654, 12.01], [-7.764, -5.104, 12.724], [-4.66, -4.849, 13.531], [-7.767, -8.834, 13.634], [-4.662, -1.836, 13.748], [-4.664, -7.913, 13.776], [-4.662, -8.341, 16.751], [-7.767, -4.921, 16.893], [-4.662, -1.768, 16.819], [-4.661, -5.002, 16.773], [-1.556, -1.75, 16.724], [-7.768, -8.324, 16.733], [-7.768, -8.352, 19.861], [-4.661, -5.001, 19.931], [-1.555, -1.715, 19.849], [-7.767, -5.027, 19.897], [-4.661, -1.705, 19.84], [-4.662, -8.296, 19.817], [-4.663, -8.412, 22.769], [-7.767, -4.969, 22.99], [-4.662, -1.642, 22.852], [-4.66, -5.057, 23.166], [-1.555, -1.663, 22.972], [-7.768, -8.344, 22.993]]}}], "run_times": ["structure search with the learned potential PET-MAD (170 atoms): 873 s on 16 vCPUs (AMD EPYC).", "r²SCAN relaxation in our DFT code (170 atoms): 191 s on 16 vCPUs (Intel Xeon).", "r²SCAN single point in our DFT code (170 atoms): 534 s on 16 vCPUs (AMD EPYC)."]}